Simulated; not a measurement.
{"formula": "InBr2Cl", "space_group": "Cm", "property": "Bader charges", "method": {"name": "r²SCAN+rVV10, with Bader's analysis of the density", "program": "our DFT code", "known_error": "In our tests on over 100 crystals, our DFT code's and VASP's mean charges of an element differed by 0.01 e in the median, and by about 0.3 e at most, in perchlorates, where our DFT code's match a calculation with all the electrons."}, "notes": ["A Bader charge is not an oxidation state: in a salt it's usually smaller, and in an alloy it also counts how the atoms share the space.", "Our own script averages the atoms' charges, and gives any maximum of the density on a bond between two like atoms of a non-metal or metalloid to those atoms.", "The remaining notes are on the crystal's structure and ground state.", "The gap of a halide in r²SCAN+rVV10 is typically 25 to 35% too narrow, by our tests."], "values": {"mean_charges_e": {"In": 1.6, "Br": -0.5, "Cl": -0.6}, "mean_basin_volumes_Å3": {"In": 14.6, "Br": 35.7, "Cl": 31.4}}, "structure": {"cell": {"a": 6.583, "b": 11.584, "c": 6.551, "beta": 109.05}, "sites": [["In", "4b", 0, 0.1668, 0], ["Br", "2a", 0.23, 0, 0.255], ["Br", "2a", 0.7609, 0, 0.7503], ["Br", "4b", 0.2525, 0.1705, 0.7513], ["Cl", "4b", 0.2577, 0.3175, 0.2326]], "relaxed_in": "r²SCAN+rVV10", "starting_structure": "a calculated one from the Alexandria database"}, "ground_state": {"method": "r²SCAN+rVV10", "program": "our DFT code", "energy_above_hull_meV_per_atom": 3, "magnetic_order": "none"}, "run_times": {"this_property": ["Our DFT code, r²SCAN+rVV10 single point with Bader charges (8 atoms, 192 k-points): 61 s on 4 vCPUs (Intel Xeon)."]}}